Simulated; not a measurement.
{"formula": "Mg2TeSe", "space_group": "Cm", "property": "refractive index and optical absorption", "method": {"name": "r²SCAN+rVV10 by independent particles, moved to HSE06's gap, without excitons, local fields, phonons or spin–orbit coupling", "program": "dft", "known_error": "In our tests on 54 crystals with direct gaps over 1.2 eV, it missed the refractive index measured below the gap by 3% on average, while Abbe numbers were about a quarter too high, and absorption near the edge was often only half the measured."}, "notes": ["If p, d or f levels of Te form a band edge, spin–orbit coupling mixes them, which can shrink the spread between polarisations.", "The onsets share the error of HSE06's gap. In our tests on 150 semiconductors to which it gave 1 to 4 eV, HSE06 missed the measured gap by 0.3 eV on average, and was up to about 1 eV too narrow in ionic ones.", "The remaining notes are on the crystal's structure and ground state.", "The gap in r²SCAN+rVV10 is typically 20 to 30% too narrow, by our tests.", "With spin–orbit coupling a gap in r²SCAN+rVV10 is usually too narrow, so it needn't be nearer the real one than the gap without."], "caution": "Some of these results are doubtful; see the notes after them.", "values": {"refractive_index_at_long_wavelengths": 2.2, "electronic_permittivity": 4.84, "refractive_index_at_589_nm": 2.31, "refractive_index_at_589_nm_by_polarisation": {"along b": 2.31, "at 31° from a": 2.31, "at 41° from c": 2.32}, "birefringence_at_long_wavelengths": 0.009, "birefringence_at_589_nm": 0.012, "abbe_number": 14, "onset_of_direct_absorption_at_1_per_μm_eV": 3.29, "onset_above_band_gap_eV": 0.27, "onset_of_direct_absorption_at_10_per_μm_eV": 4.42, "direct_absorption_at_589_nm_per_μm": 0, "efficiency_of_an_ideal_solar_cell_0.5_μm_thick_by_direct_absorption_percent": 2.6}, "structure": {"cell": {"a": 14.476, "b": 4.377, "c": 7.567, "beta": 100.3}, "sites": [["Mg", "2a", 0, 0, 0], ["Mg", "2a", 0.2345, 0, 0.7426], ["Mg", "2a", 0.4795, 0, 0.4596], ["Mg", "2a", 0.7451, 0, 0.2121], ["Te", "2a", 0.4294, 0, 0.7971], ["Te", "2a", 0.6741, 0, 0.5307], ["Se", "2a", 0.1814, 0, 0.0488], ["Se", "2a", 0.9257, 0, 0.2862]], "relaxed_in": "r²SCAN+rVV10", "starting_structure": "a calculated one from the Alexandria database"}, "ground_state": {"method": "r²SCAN+rVV10", "program": "dft", "energy_above_hull_meV_per_atom": 26, "magnetic_order": "none"}, "notes_on_the_results": {"notes": ["Every transition is moved up by 0.28 eV, which makes the least direct gap 3.06 eV, as in HSE06. The band gap in HSE06 is 3.01 eV, and without phonons nothing is absorbed between the two.", "The transition across r²SCAN+rVV10's least direct gap, at Γ, is allowed: its Kane energy 2|p|²/m is 2.20 eV, as a mean over polarisations.", "Some polarisation reaches 1 per μm at 3.11 eV, and at 3.37 eV all of them do, a spread of 0.26 eV. The first polarisation lies along b and the last perpendicular to the ab plane, 90° apart.", "Up to 10 eV, the mean ε₂, smoothed, has peaks of 12 at 5.6 eV and 8.6 at 7.4 eV.", "Sunlight (AM1.5G) offers 1.8 mA/cm² above the band gap of 3.01 eV, of which a film 500 nm thick on a mirror, with no reflection at its front, absorbs 1.0. With only the radiative loss of a perfect absorber with that gap, a film's efficiency would be 2.6%.", "Spin–orbit coupling, which is left out, narrows the least direct gap by 0.17 eV, and may move the onsets by as much."]}, "run_times": {"this_property": ["HSE06 single point with band energies (8 atoms, 48 k-points, bands at 1 k-point): 27 s on 16 vCPUs (Intel Xeon).", "r²SCAN+rVV10 single point with independent-particle optics, 2 runs (8 atoms, 80 k-points): 34 s (1 k-point for the optics, 18 empty bands) and 5.3 min (42 empty bands) on 4 vCPUs (AMD EPYC).", "Together these used 31 vCPU-minutes."]}}